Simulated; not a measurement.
{"formula": "W2Rh9Pt", "space_group": "P4/mmm", "property": "plasma frequency and Fermi velocity", "method": {"name": "r²SCAN", "program": "The DFT code and BoltzTraP2 26.3.1", "known_error": "In our tests on 28 metals, its plasma frequencies missed the measured ones by 13% in the median and were mostly too high, most of all in the magnets Fe and FeSn, at 1.7 and 2.6 times the measured."}, "notes": ["BoltzTraP2 interpolated the bands from 1944 irreducible k-points. The sums over the Fermi surface are at 300 K, without spin–orbit coupling. The plasma frequency is Drude's, unscreened. All electrons are taken to have one mean free path λ, which isn't calculated. Correlations that make electrons heavier are left out."], "structure": {"cell": {"a": 3.84, "c": 11.492}, "sites": [["W", "2g", 0, 0, 0.3286], ["Rh", "1c", 0.5, 0.5, 0], ["Rh", "2e", 0, 0.5, 0.5], ["Rh", "2h", 0.5, 0.5, 0.3359], ["Rh", "4i", 0, 0.5, 0.1738], ["Pt", "1a", 0, 0, 0]], "relaxed_in": "r²SCAN", "starting_structure": "a calculated one from the Alexandria database"}, "values": {"plasma_frequency_eV": 5.14, "rms_fermi_velocity_1e5_m_per_s": 4.3, "resistivity_times_mean_free_path_1e-16_ohm_m2": 8.81, "lowest_plasma_frequency_eV": 3.91, "highest_plasma_frequency_eV": 5.66, "resistivity_times_mean_free_path_along_best_axis_1e-16_ohm_m2": 7.38, "resistivity_times_mean_free_path_along_worst_axis_1e-16_ohm_m2": 14.4}, "ground_state": {"method": "r²SCAN", "program": "dft", "energy_above_hull_meV_per_atom": 17, "magnetic_order": "none"}, "notes_on_the_results": {"notes": ["The plasma frequency is 5.66 eV in the ab plane and 3.91 along c, with a root mean square of 5.14. On their own k-mesh, these sums have 0.77 states per eV and atom at the Fermi level.", "The resistivity times λ is 7.38 × 10⁻¹⁶ Ω m² in the ab plane and 14.4 along c, with a harmonic mean of 8.81."]}, "run_times": {"this_property": ["r²SCAN single point with band energies (12 atoms, 256 k-points, bands at 56 k-points): 25 s on 4 vCPUs (AMD EPYC).", "r²SCAN single point with band energies, 10 runs (12 atoms, 256 k-points): from 13 s (bands at 126 k-points) to 27 s (bands at 767 k-points) on 16 vCPUs, summing to 3.4 min.", "BoltzTraP2, band interpolation and Boltzmann transport, 5 runs (12 atoms): from 3 s (13 bands, 56 irreducible k-points) to 32 s (14 bands, 1,944 irreducible k-points) on 4 vCPUs (AMD EPYC), summing to 57 s.", "Together these used 60 vCPU-minutes."]}}